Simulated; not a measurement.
{"formula": "C13H11NS2", "space_group": "P-1", "property": "Bader charges", "method": {"name": "r²SCAN+rVV10, with Bader's analysis of an all-electron density by linearised augmented plane waves (LAPW), on the structure that was relaxed by PAW", "program": "dft", "known_error": "We give no figure for the error by LAPW, which is used since the crystal has a C–C bond under 1.3 Å. How the electrons of a short C–C bond, triple or double, are divided between its two carbons is sensitive to the method and the basis, so those carbons' own charges are less sure than an element's mean."}, "notes": ["Sites are numbered by element in the order of the structure's list, and are given only where an element's atoms differ by 0.05 e or more.", "A Bader charge is not an oxidation state: in a salt it's usually smaller, and in an alloy it also counts how the atoms share the space.", "Our own script averages the atoms' charges, and gives any maximum of the density on a bond between two like atoms of a non-metal or metalloid to those atoms.", "The remaining notes are on the crystal's structure and ground state.", "In a crystal of molecules, the gap in r²SCAN+rVV10 was typically 35 to 45% narrower than by G₀W₀ in our tests."], "values": {"mean_charges_e": {"C": 0.03, "H": 0.06, "N": -1.26, "S": 0.12}, "charges_of_unlike_sites_e": {"C1": 0.03, "C2": -0.44, "C3": 0.04, "C4": 0.0, "C5": 0.0, "C6": -0.02, "C7": -0.02, "C8": 0.5, "C9": 0.0, "C10": 0.65, "C11": -0.12, "C12": -0.17, "C13": -0.1, "H1": 0.07, "H2": 0.07, "H3": 0.23, "H4": 0.04, "H5": 0.03, "H6": 0.03, "H7": 0.04, "H8": 0.04, "H9": 0.04, "H10": 0.03, "H11": 0.06, "S1": 0.08, "S2": 0.15}, "mean_basin_volumes_Å3": {"C": 10.8, "H": 6.4, "N": 15.6, "S": 24.0}}, "structure": {"cell": {"a": 7.208, "b": 8.328, "c": 9.958, "alpha": 108.48, "beta": 98.87, "gamma": 97.07}, "sites": [["C", "2i", 0.0962, 0.2629, 0.0286], ["C", "2i", 0.1009, 0.1361, 0.892], ["C", "2i", 0.1119, 0.0299, 0.7799], ["C", "2i", 0.2046, 0.442, 0.6888], ["C", "2i", 0.2168, 0.2937, 0.5754], ["C", "2i", 0.2221, 0.5989, 0.6697], ["C", "2i", 0.2482, 0.304, 0.4457], ["C", "2i", 0.2525, 0.6138, 0.537], ["C", "2i", 0.2676, 0.4637, 0.4227], ["C", "2i", 0.2983, 0.7861, 0.3999], ["C", "2i", 0.3032, 0.4843, 0.2927], ["C", "2i", 0.3215, 0.6471, 0.2806], ["C", "2i", 0.396, 0.8973, 0.1561], ["H", "2i", -0.0111, 0.2155, 0.0802], ["H", "2i", 0.0668, 0.3832, 0.015], ["H", "2i", 0.1307, 0.9384, 0.6813], ["H", "2i", 0.1843, 0.4317, 0.7916], ["H", "2i", 0.2028, 0.1707, 0.592], ["H", "2i", 0.2151, 0.7152, 0.7559], ["H", "2i", 0.2596, 0.1905, 0.3586], ["H", "2i", 0.2598, 0.9381, 0.168], ["H", "2i", 0.3086, 0.9144, 0.3932], ["H", "2i", 0.4343, 0.9145, 0.0592], ["H", "2i", 0.5085, 0.9746, 0.249], ["N", "2i", 0.2666, 0.7714, 0.5222], ["S", "2i", 0.333, 0.3074, 0.1478], ["S", "2i", 0.3802, 0.6698, 0.1229]], "relaxed_in": "r²SCAN+rVV10", "starting_structure": "a measured one from the Crystallography Open Database"}, "ground_state": {"method": "r²SCAN+rVV10", "program": "dft", "energy_above_hull_meV_per_atom": 260, "magnetic_order": "none"}, "run_times": {"this_property": ["r²SCAN+rVV10 all-electron LAPW single point with Bader charges (54 atoms, 96 k-points): 14 min on 16 vCPUs (Intel Xeon)."]}}